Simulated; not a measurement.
{"formula": "NiRhIrPt", "space_group": "P4mm", "property": "magnetocrystalline anisotropy and orbital moments", "method": {"name": "r²SCAN with spin–orbit coupling, in the projected form, by second variation, summed by tetrahedra", "program": "dft", "known_error": "On 20 ferromagnetic metals in our tests, given their measured structures and orders, it had the measured easy direction for 16 and the anisotropy constant within a factor of two for 10, but another order can reverse its sign. r²SCAN has no unique form for spins that can tilt. On 60 random magnets with small cells, in the DFT code but with smearing, older PAW data and coarser k-meshes, the spin–orbit part in its multicollinear form, which we trust less, differed from the projected form's by a median of 21%, and had the other sign for 6. In the projected form, second variation came within 10% of self-consistent runs for 56 of the 58 of those that had both."}, "notes": ["In the calculated order, spins are opposed in all of the Ni–Ni pairs at 2.70 Å and in none at 3.82 Å. The real crystal's pattern can be another.", "With so heavy an element, second variation can be a third off a self-consistent result.", "The anisotropy is for 0 K, and includes the dipolar energy. We haven't tested the orbital moments against measurements.", "The remaining notes are on the crystal's structure and ground state.", "r²SCAN can give a metal moments that are too large, or that the real one lacks, and can choose the wrong order."], "caution": "The crystal's structure or ground state is in some doubt; see the notes after the results.", "structure": {"cell": {"a": 2.703, "c": 7.383}, "sites": [["Ni", "1a", 0, 0, 0], ["Rh", "1a", 0, 0, 0.4841], ["Ir", "1b", 0.5, 0.5, 0.2329], ["Pt", "1b", 0.5, 0.5, 0.7564]], "relaxed_in": "r²SCAN", "starting_structure": "a calculated one from the Alexandria database"}, "values": {"anisotropy_constant_MJ_per_m3": -4.28, "anisotropy_energy_meV_per_magnetic_atom": -1.4, "easy_plane_at_right_angles_to": "c", "direction_is_clear_of_the_k_point_error": true, "orbital_moments_μB": {"spins along c": {"Ni": 0.031, "Rh": 0.003}, "spins along [110]": {"Ni": 0.013, "Rh": 0.02}}}, "ground_state": {"method": "r²SCAN", "program": "dft", "energy_above_hull_meV_per_atom": 35, "magnetic_order": "antiferromagnetic", "kind_of_order_is_decided_in_this_method": false}, "notes_on_the_results": {"notes": ["Spin–orbit coupling is added to the collinear state by second variation. In r²SCAN the spin moments within atomic spheres are Ni ±0.73, Rh ±0.32 μB. The magnetic atoms are taken to be those of Ni.", "The spins lie in the plane at right angles to c. Along c they cost 1.44 meV per magnetic atom more, so K = −4.28 MJ/m³, to within about 0.25 from the k-points and how they are summed.", "In meV per magnetic atom, the energy along [110] less that along c is made of −1.46 from spin–orbit coupling in second variation with smearing, +0.02 from removing the smearing and +0.00 from the dipolar fields between the atoms (without a sample's shape). Half the change in each element's spin–orbit energy is Ni +0.20, Rh −0.09, Ir −0.75, Pt −0.48. That splits what two elements cause together equally between them, and would add up to the first part if second order were exact.", "Orbital moments are means over a site's atoms, projected on orthogonalised (Löwdin) atomic orbitals, in second variation, and positive where parallel to the atom's spin.", "The dipolar part is summed over the spin density of the run without spin–orbit coupling. It leaves out each atom's field on itself, taking an atom to be all the points that lie nearest to it.", "In its projected form, r²SCAN sees the spin density only along the direction that is being tested, so a tilt of the spins away from that direction has no exchange field.", "The finest k-mesh has 3,456 points. The directions' energies are summed on it by tetrahedra, which have no smearing but converge more slowly with the k-mesh. The density, the spin and orbital moments and the elements' shares have a Gaussian smearing of 0.1 eV. The PAW data and the cutoff, of 627 eV, are the defaults of the DFT code.", "The remaining notes are on the crystal's structure and ground state.", "The magnetic order is undecided, since the lowest states are too close to rank with confidence."]}, "run_times": {"this_property": ["r²SCAN single point (8 atoms, 432 k-points, spin-polarised): 1.9 min on 4 vCPUs (Intel Xeon).", "NumPy and SciPy, dipolar sum over the spin density: 10 s on 4 vCPUs (Intel Xeon).", "r²SCAN single point with force-theorem magnetic anisotropy, continued from the converged state (8 atoms, 432 k-points, 3,456-point k-mesh for the non-self-consistent bands, spin-polarised): 16 min on 4 vCPUs (Intel Xeon).", "Together these used 70 vCPU-minutes."]}}